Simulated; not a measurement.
{"material": "Rh on AlSb(001)", "family": "semiconductors under one contact", "design": {"semiconductor": "AlSb", "face": "(001)", "contact": "Rh"}, "name": "Rh on AlSb(001)", "semiconductor": "AlSb", "semiconductor_face": "(001)", "contact": "Rh", "contact_structure": "fcc", "contact_space_group": "Fm-3m", "spin": "none, so any magnetic order is left out", "terminating_element": null, "segregated_element": null, "method": "Periodic cells of alternating semiconductor and contact, each with two interfaces and its own orientation of the contact, which takes the strain. The learned potential PET-MAD chose each cell's endings and arrangement. Our DFT code then relaxed all but the semiconductor's middle in r²SCAN (PAW, 480 eV). A barrier joins r²SCAN's Fermi level to the bulk's HSE06 band edges through the electrostatic potential in that middle, with spin–orbit coupling in the valence edge. It and the interface energy are means of the cell's two interfaces. The interface energy is against the bulk semiconductor and the strained contact, whose strain energy is the learned potential's, at the chemical potentials given, which are in the middle of any range that is left free, and against the pure element for any added atoms. That with no reservoir has each cell at the potentials that favour it least, of those that the two crystals allow. A relaxation has settled once its forces are under 0.12 eV/Å and the next step promises under 0.03 eV, or once they are under 0.35 eV/Å and two steps have gained under 0.03 eV.", "check_against_measurements": {"summary": "The calculated electron barriers were compared with 84 published values, for cleanly laid metals and a few silicides on 16 semiconductors, and their difference between two semiconductors under one contact was 0.42 eV off (root mean square), or 0.38 eV without two partly finished cases. Diamond, SiC, GaN and ZnO were then set aside, as their barriers had been 0.6 to 1.2 eV off in separate checks of changing the contact, and on the other eleven it was 0.30 eV off, against 0.58 eV for predicting none, with barriers that were 0.16 eV too low on average, and nearly 0.4 eV on ZnS, ZnTe and CdTe. The difference between two contacts on one III–V crystal was worse than predicting none, and so was that between two nitrides or other such compounds on Si or Ge. On Ge, counting a later comparison, six of the seven contacts that were calculated under 0.35 eV measure 0.49 to 0.60. The ordered alloys, InAs, GaSb, AlSb, AlP, BP, BAs, BeTe, CdSe, the polar faces of CdS, compound contacts on any of these but Si and Ge, hole barriers, interface energies and the effect of changing the face are unchecked.", "properties": {"electron barrier": {"bar": "missed, with an error in a change of 0.42 eV, against a bar of 0.40 and 1.50 for predicting no change, once two partly finished cases are counted", "least_change_taken_as_resolved": "0.45 eV"}}, "failed": {"a barrier's change between two contacts on one III–V crystal": "an error in a change of 0.22 eV, against a bar of 0.40 and 0.17 for predicting no change", "a barrier's change between two nitrides or other such compounds on Si or Ge": "an error in a change of 0.36 eV, against a bar of 0.40 and 0.26 for predicting no change"}}, "notes": ["every interface is clean and at 0 K; the search lets the outer 3 to 4 Å of each crystal mix, which for a reactive metal can take up most or all of the contact, as that may be only 11 Å thick", "the search is short and can miss the lowest arrangement, and the barriers have no image lowering or band bending", "the k-mesh is shifted to leave out the zone's centre, so states at a band's very edge aren't sampled; a negative barrier means that the Fermi level lies in the band, and its size is rough", "VASP supplied the band edges' small steps from the k-mesh to the true extrema, and the spin–orbit shift"], "caution": "Some of these results are doubtful; see the notes after them.", "electron_barrier_eV": 1.04, "hole_barrier_eV": 0.53, "hse06_band_gap_eV": 1.57, "interface_energy_J_per_m2": -1.78, "interface_energy_with_no_reservoir_J_per_m2": -1.55, "values_are": "means over the cells", "cells_without_a_result": 0, "barrier_standard_error_eV": 0.14, "barrier_standard_error_is": "from the 0.14 eV by which such a contact's cells usually scatter", "chemical_potentials_against_the_elements_eV": {"Al": -0.27, "Sb": -0.27, "Rh": 0.0}, "cells": [{"contact_face": "(100)", "contact_strains_percent": [2.9, 2.9], "area_angstrom2": 38.2, "formula": "Al20Rh35Sb16", "electron_barrier_eV": 1.04, "hole_barrier_eV": 0.53, "interface_energy_J_per_m2": -1.78, "depth_of_the_deepest_atom_whose_bonding_differs_from_the_bulks_angstrom": 4.6, "k_mesh": [4, 4, 1], "largest_force_eV_per_angstrom": 0.089, "relaxation_settled": true, "thickest_mixed_layer_angstrom": 2.9, "contact_atoms": 35, "contact_atoms_over_3.6_angstrom_from_the_semiconductors": 11, "structure_from_the_learned_potential": {"lattice_angstrom": [[4.37, 4.37, 0.0], [-4.37, 4.37, 0.0], [1.119, -2.128, 37.066]], "species": ["Rh", "Rh", "Rh", "Rh", "Rh", "Al", "Al", "Al", "Rh", "Rh", "Rh", "Rh", "Sb", "Sb", "Rh", "Al", "Al", "Sb", "Sb", "Al", "Al", "Sb", "Sb", "Al", "Al", "Sb", "Sb", "Al", "Al", "Sb", "Sb", "Al", "Al", "Sb", "Sb", "Al", "Al", "Sb", "Sb", "Al", "Al", "Rh", "Sb", "Sb", "Rh", "Rh", "Rh", "Al", "Rh", "Al", "Al", "Rh", "Rh", "Rh", "Rh", "Rh", "Rh", "Rh", "Rh", "Rh", "Rh", "Rh", "Rh", "Rh", "Rh", "Rh", "Rh", "Rh", "Rh", "Rh", "Rh"], "cartesian_positions_angstrom": [[0.175, 2.716, -14.182], [-2.43, 3.63, -14.117], [1.049, 5.323, -14.072], [-1.563, 6.194, -13.98], [3.633, 4.459, -13.97], [0.335, 7.058, -12.464], [-0.663, 4.278, -12.356], [1.004, 1.135, -12.33], [-1.591, 1.914, -12.193], [1.699, 3.568, -12.111], [3.884, 4.209, -10.782], [-2.136, 4.039, -10.309], [-1.806, 6.581, -9.995], [1.873, 5.778, -9.867], [0.03, 2.338, -9.739], [-0.322, 4.457, -8.636], [-3.922, 4.311, -8.56], [0.022, 2.159, -6.988], [-0.019, 6.551, -6.895], [-2.185, 2.185, -5.408], [2.185, 2.185, -5.408], [-2.185, 4.37, -3.863], [2.185, 4.37, -3.863], [0.0, 0.0, -2.318], [0.0, 4.37, -2.318], [0.0, 2.185, -0.772], [0.0, 6.555, -0.772], [2.185, 6.555, 0.772], [2.185, 2.185, 0.772], [-2.185, 4.37, 2.318], [2.185, 4.37, 2.318], [0.0, 0.0, 3.863], [0.0, 4.37, 3.863], [0.0, 2.185, 5.408], [0.0, 6.555, 5.408], [-2.165, 2.184, 6.979], [2.165, 2.174, 6.938], [2.181, 4.332, 8.461], [-2.126, 4.399, 8.519], [0.072, 4.842, 10.172], [-0.072, 8.346, 10.156], [-2.35, 4.518, 11.197], [2.169, 2.687, 11.604], [-1.317, 1.719, 11.552], [0.511, 6.566, 11.908], [-0.048, 3.834, 12.421], [3.752, 4.194, 13.459], [-2.421, 3.525, 13.723], [-1.388, 5.836, 13.731], [0.491, 2.077, 13.984], [1.357, 5.068, 13.968], [-0.456, 4.013, 15.492], [0.402, 6.762, 15.513], [2.209, 3.227, 15.576], [3.028, 5.842, 15.607], [-3.078, 4.928, 15.684], [3.919, 4.093, 17.454], [-1.32, 5.822, 17.43], [-2.194, 3.162, 17.44], [1.26, 4.958, 17.418], [0.425, 2.393, 17.438], [2.155, 3.19, 19.282], [-3.084, 4.974, 19.285], [0.422, 6.737, 19.283], [-0.454, 4.104, 19.289], [3.021, 5.818, 19.29], [0.421, 2.403, 21.132], [3.917, 4.07, 21.125], [-1.308, 5.826, 21.131], [-2.214, 3.184, 21.142], [1.276, 4.968, 21.148]]}, "structure_relaxed_in_r2scan": {"lattice_angstrom": [[4.37, 4.37, 0.0], [-4.37, 4.37, 0.0], [1.129, -2.125, 37.067]], "species": ["Rh", "Rh", "Rh", "Rh", "Rh", "Al", "Al", "Al", "Rh", "Rh", "Rh", "Rh", "Sb", "Sb", "Rh", "Al", "Al", "Sb", "Sb", "Al", "Al", "Sb", "Sb", "Al", "Al", "Sb", "Sb", "Al", "Al", "Sb", "Sb", "Al", "Al", "Sb", "Sb", "Al", "Al", "Sb", "Sb", "Al", "Al", "Rh", "Sb", "Sb", "Rh", "Rh", "Rh", "Al", "Rh", "Al", "Al", "Rh", "Rh", "Rh", "Rh", "Rh", "Rh", "Rh", "Rh", "Rh", "Rh", "Rh", "Rh", "Rh", "Rh", "Rh", "Rh", "Rh", "Rh", "Rh", "Rh"], "cartesian_positions_angstrom": [[0.149, 2.703, -14.177], [-2.466, 3.634, -14.14], [1.025, 5.322, -14.067], [-1.587, 6.183, -14.032], [3.628, 4.445, -13.974], [0.304, 7.061, -12.48], [-0.685, 4.277, -12.406], [1.001, 1.112, -12.345], [-1.606, 1.918, -12.231], [1.708, 3.539, -12.13], [3.894, 4.224, -10.763], [-2.08, 4.023, -10.279], [-1.792, 6.583, -10.032], [1.875, 5.772, -9.911], [0.051, 2.323, -9.693], [-0.271, 4.489, -8.645], [-3.88, 4.284, -8.544], [0.018, 2.114, -6.984], [-0.012, 6.535, -6.886], [-2.185, 2.185, -5.408], [2.185, 2.185, -5.408], [-2.185, 4.37, -3.863], [2.185, 4.37, -3.863], [0.0, 0.0, -2.318], [0.0, 4.37, -2.318], [0.0, 2.185, -0.772], [0.0, 6.555, -0.772], [2.185, 6.555, 0.772], [2.185, 2.185, 0.772], [-2.185, 4.37, 2.318], [2.185, 4.37, 2.318], [0.0, 0.0, 3.863], [0.0, 4.37, 3.863], [0.0, 2.185, 5.408], [0.0, 6.555, 5.408], [-2.165, 2.195, 6.964], [2.162, 2.178, 6.932], [2.206, 4.347, 8.446], [-2.089, 4.402, 8.508], [0.113, 4.86, 10.132], [-0.083, 8.343, 10.143], [-2.331, 4.489, 11.145], [2.189, 2.665, 11.647], [-1.29, 1.669, 11.602], [0.536, 6.588, 11.884], [-0.053, 3.832, 12.357], [3.737, 4.168, 13.506], [-2.397, 3.51, 13.742], [-1.364, 5.832, 13.751], [0.484, 2.111, 14.003], [1.332, 5.052, 13.956], [-0.454, 4.024, 15.52], [0.417, 6.748, 15.514], [2.176, 3.217, 15.581], [3.023, 5.85, 15.608], [-3.093, 4.915, 15.654], [3.914, 4.081, 17.455], [-1.338, 5.837, 17.429], [-2.196, 3.175, 17.445], [1.271, 4.962, 17.415], [0.401, 2.361, 17.449], [2.136, 3.207, 19.269], [-3.076, 4.963, 19.28], [0.428, 6.709, 19.279], [-0.44, 4.104, 19.289], [3.013, 5.822, 19.29], [0.419, 2.384, 21.121], [3.917, 4.059, 21.109], [-1.327, 5.842, 21.127], [-2.23, 3.194, 21.12], [1.28, 4.953, 21.138]]}}], "notes_on_the_results": {"notes": ["in its cell the two crystals have mixed, so the interface isn't abrupt: the barrier there is that of the mixed layer found, and not of the contact's own crystal and face, and the interface energy includes the heat of that reaction, as far as this thin cell and short search let it go", "the search could add or remove atoms at the chemical potentials given, as if from a reservoir, and the interface energy includes what that gained; had the two crystals been their only source, with pure elements left over, the same cells would give −1.55 J/m², or less if those elements reacted in turn"]}, "run_times": ["structure search with the learned potential PET-MAD, 4 runs (71 to 185 atoms): 597 to 1,561 s each on 16 vCPUs (AMD EPYC).", "r²SCAN relaxation in our DFT code (71 atoms): 37 s on 16 vCPUs (AMD EPYC).", "r²SCAN single point in our DFT code (71 atoms): 121 s on 16 vCPUs (AMD EPYC)."]}